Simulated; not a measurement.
{"step": "SiHF2* → SiHF* + F*", "face": "C54-TiSi₂(131)", "about": "Part of a network of reactions for the thermal atomic layer deposition of TiSi2 on itself. The slab was cut from the crystal at rev-vdW-DF2's lattice (a = 4.805, b = 8.267, c = 8.541 Å), and is 7.5 Å thick, with its lowest 50% of atoms held and Si and Ti outermost. In rev-vdW-DF2 its surface energy is 10% above that of the lowest face that was tried, (111), at chemical potentials midway between those of the film's equilibria with its two neighbouring solids. In rev-vdW-DF2's tests of this slab with Cl, CO and an adatom, a finer k-mesh than the energies' moved an energy of adsorption by up to 0.01 eV (0.8%), a wider cell (where the site was the same) by 0.008 eV (0.5%), and more held layers by 0.01 eV (0.7%), where the percentages are of those energies' mean size. By rev-vdW-DF2's static energies this ending would take up more Si even at the film's Si-poor limit, so a lone fragment here binds to a face that would probably be partly covered. The film is taken to be this form of the crystal, though it may grow in another, or be amorphous.", "method": "Plane-wave PAW DFT in our DFT code. rev-vdW-DF2 made the structures and vibrations, from starts that learned potentials proposed, and r²SCAN+rVV10, optB88-vdW and RPBE are single points on those structures. optB88-vdW is close kin to rev-vdW-DF2, so their agreement shows little, and RPBE has no dispersion, so it binds large fragments too weakly. A star marks what is adsorbed. Each fragment is alone in its cell on a clean face, where a film that grows is crowded and rough. Energies are electronic, with no zero-point energy unless they say so. The slab is Ti24Si48, with its lowest 36 atoms held, in a cell of 1.11 nm² by 22.5 Å, with a dipole correction. Its k-mesh is 2×2 shifted for structures and 3×3 shifted for energies, which are extrapolated from a Gaussian smearing of 0.2 eV. Each energy had a search for lower electronic states. rev-vdW-DF2's also tested for a magnet, and the other methods have spin only where it found one. Wavenumbers are with the slab held still, so by the reduced mass the stretch of a bond to one of its atoms is too low, by up to about half where that atom is much the lighter. Reactants and products are each at their lowest found, and apart, from runs that aren't among those timed here. Atoms count as bonded within 1.22 times the sum of their covalent radii plus 0.1 Å, and hollows of different stacking aren't told apart.", "search": "The learned potential PET-MAD began 18 scans and 40 guesses with the bonds half made, and refined the lowest, which it also tried at 24 other places. Another learned potential climbed from 32 copies of the lowest tops. DFT tried 3 of the lowest paths, and a lower one may exist. Moves between sites and conformers are taken to be faster than the step. One calculator jumped between all these structures, which is the likely cause of any warning on its trajectory's energy.", "known_errors": ["Against 15 barriers of small molecules on Ru, Rh, Ir and NiAl, derived from measurements (three are those of functionals that match molecular beams, one of them RPBE), the mean absolute error was 0.41 eV (46% of the mean size) in rev-vdW-DF2, 0.50 (55%) in r²SCAN+rVV10, 0.35 (39%) in optB88-vdW and 0.16 (18%) in RPBE. On average rev-vdW-DF2 put the 7 from the gas 0.56 eV (77%) too low, the 5 splittings on the surface 0.29 eV (31%) too low and the 3 recombinations 0.28 eV (22%) too high. In rev-vdW-DF2, 29 differences between them of over 0.2 eV (0.87 on average) were 58% off, and 86% had the right sign. So rev-vdW-DF2 missed our pass mark (0.2 eV and 25%, with differences under 50% off and 85% right in sign). RPBE met it. Trends between faces are barely tested. No measured case had a halogen, a precursor or a large ligand, or was on Mo or a silicide.", "A random 162 steps were searched again on PET-MAD alone, about three times as hard and from another seed. In rev-vdW-DF2 its top was over 0.1 eV lower (about 14% of a typical barrier) in 24, and that much higher in 11. Only 10 of the lower ones were converged saddles that lead to the products, and those were at most 0.5 eV lower.", "As a test of the program alone, VASP made r²SCAN+rVV10 single points on the same structures for 1099 steps of smaller fragments without spin. Its barriers differed from our DFT code's by a mean 0.004 eV (0.6% of their mean size), and by at most 0.03."], "outcome": "The top is a saddle that was converged on DFT's forces, with a negative curvature along its mode. DFT relaxations from its two sides gave the structures before and after it. Those could stop at 0.05 eV/Å, so either may be a shelf and no true minimum.", "top_above_the_reactants_eV": {"rev-vdW-DF2": 0.14, "r²SCAN+rVV10": 0.19, "optB88-vdW": 0.15, "RPBE": 0.14, "range": "0.05 eV, 32% of their mean size (0.05 eV without RPBE)"}, "reaction_energy_eV": {"rev-vdW-DF2": -0.36, "r²SCAN+rVV10": -0.31, "optB88-vdW": -0.38, "RPBE": -0.45, "range": "0.14 eV, 37% of their mean size (0.07 eV without RPBE)", "signs": "agree"}, "rates": {"about": "By transition-state theory, at kT/h over the highest in free energy of the top and the two sides, with no tunnelling, diffusion or count of equivalent paths. Where two fragments meet, a constant is per site, and is to be multiplied by both coverages. The adsorbate's atoms vibrate harmonically on a rigid slab, with imaginary modes and those under 50 cm⁻¹ raised to that, which understates the entropy of what is loosely bound.", "°C": [200, 300, 400], "forward": {"rev-vdW-DF2_zero_point_change_to_the_top_eV": -0.03, "rev-vdW-DF2_prefactor_over_the_top_at_300_°C_per_s": "5.4e+12", "log10_rate_constant_per_s": {"rev-vdW-DF2": [11.5, 11.7, 11.9], "r²SCAN+rVV10": [10.9, 11.3, 11.5], "optB88-vdW": [11.4, 11.7, 11.8], "RPBE": [11.5, 11.8, 11.9], "range": [0.6, 0.5, 0.4], "range_without_RPBE": [0.6, 0.4, 0.4]}}, "backward": {"rev-vdW-DF2_zero_point_change_to_the_top_eV": -0.01, "rev-vdW-DF2_prefactor_over_the_top_at_300_°C_per_s": "1.4e+12", "log10_rate_constant_per_s": {"rev-vdW-DF2": [6.8, 7.7, 8.4], "r²SCAN+rVV10": [6.8, 7.7, 8.4], "optB88-vdW": [6.6, 7.6, 8.3], "RPBE": [6.0, 7.1, 7.9], "range": [0.8, 0.6, 0.5], "range_without_RPBE": [0.2, 0.1, 0.1]}}}, "in_rev-vdW-DF2": {"apart": {"SiHF2*": "Si to 3 Si and 2 Ti; H to 1 Ti; F to 1 Ti", "F*": "F to 1 Ti", "SiHF*": "Si to 3 Si and 2 Ti; H to 1 Ti"}, "along_the_path": {"before": {"eV_against_the_top_on_the_structures_mesh": -0.14, "parting_Si2–F4_Å": 1.77, "bonded": "Si to 3 Si and 2 Ti; H to 1 Ti; F to 1 Ti"}, "top": {"eV_against_the_top_on_the_structures_mesh": 0.0, "parting_Si2–F4_Å": 2.2, "bonded": "Si to 3 Si and 2 Ti; H to 1 Ti; F to 1 Ti"}, "after": {"eV_against_the_top_on_the_structures_mesh": -0.29, "parting_Si2–F4_Å": 3.21, "bonded": "Si to 3 Si and 2 Ti; H to 1 Ti; F to 1 Ti"}}, "at_the_top": {"bonds_to_the_slab_Å": {"Si2–Si(s)": [2.46, 2.49, 2.49], "Si2–Ti(s)": [2.64, 2.92], "H3–Ti(s)": [1.9], "F4–Ti(s)": [1.92]}, "own_bonds_Å": {"F1–Si2": 1.62, "Si2–H3": 1.67, "Si2–F4": 2.2}, "bader_charge_e": -0.74, "bader_charges_e": {"F1": -0.85, "Si2": 1.44, "H3": -0.6, "F4": -0.73}, "work_function_eV": {"clean": 4.38, "with_it": 5.09}, "d_band_centre_of_the_bonded_atoms_when_clean_eV": 0.95, "largest_move_of_a_slab_atom_Å": 0.2, "wavenumbers_cm-1": "176i 116 144 164 206 250 289 472 530 818 1271 1310", "structure_Å": "F1 0.00 0.00 2.63; Si2 0.41 -0.55 1.17; H3 0.11 -2.10 1.68; F4 2.45 -0.14 1.88; Si(s) 1.60 -1.61 -0.75; Si(s) -1.36 -0.36 -0.57; Si(s) 0.40 1.57 -0.09; Ti(s) 2.98 0.36 0.10; Ti(s) -0.55 -2.72 0.02"}}, "run_times": ["a search for a fragment's poses with the learned potential PET-MAD (76 atoms): 467 s on 16 vCPUs (Intel Xeon).", "a search for a step's saddles with the learned potential PET-MAD (76 atoms): 553 s on 16 vCPUs (Intel Xeon).", "rev-vdW-DF2 search for a saddle and its ends in our DFT code, with the learned potential PET-MAD choosing the steps, 2 runs (76 atoms): 335 to 574 s each on 16 vCPUs (Intel Xeon).", "rev-vdW-DF2 relaxation of a slab in our DFT code (72 atoms): 31 s on 16 vCPUs (AMD EPYC).", "rev-vdW-DF2 single point on a slab in our DFT code, with a search for lower electronic states, 3 runs (72 to 76 atoms): 17 to 398 s each on 16 vCPUs (AMD EPYC, Intel Xeon).", "r²SCAN+rVV10 single point on a slab in our DFT code, with a search for lower electronic states, 2 runs (72 to 76 atoms): 81 to 97 s each on 16 vCPUs (AMD EPYC).", "optB88-vdW single point on a slab in our DFT code, with a search for lower electronic states, 2 runs (72 to 76 atoms): 41 to 61 s each on 16 vCPUs (AMD EPYC).", "RPBE single point on a slab in our DFT code, with a search for lower electronic states, 2 runs (72 to 76 atoms): 37 to 38 s each on 16 vCPUs (AMD EPYC, Intel Xeon).", "searches for saddles and their ends with a learned potential, and not DFT (76 atoms): 10 s on one shared H100.", "rev-vdW-DF2 force constants of an adsorbate by finite differences in our DFT code (76 atoms): 208 s on 16 vCPUs (Intel Xeon)."]}